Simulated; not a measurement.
{"formula": "MgSiN2", "space_group": "I-42d", "property": "Seebeck coefficient against doping and temperature", "of": {"carriers": "holes"}, "method": {"name": "Boltzmann equation at a constant relaxation time, on HSE06's bands with spin–orbit coupling, as our own script fitted them to its levels and r²SCAN's", "program": "The DFT code and BoltzTraP2 26.3.1", "known_error": "In our only tests with gaps over 1 eV in r²SCAN, on three oxides and TiCoSb, whose gaps reach 2.2 eV, it fell short of all 14 measured coefficients, typically by a third."}, "notes": ["BoltzTraP2 interpolated the bands from 180 k-points that symmetry leaves distinct, and misses further points near the edges by about 2 meV.", "Each mass is that of one parabolic band with as many holes and the same conductivity or Seebeck coefficient.", "The values without an axis are for grains of all orientations side by side.", "While one sign of carrier conducts, the coefficient depends on how the relaxation time changes with energy, and not on its length. The second set of values has scattering in proportion to the density of states, which in doped crystals missed measurements by more, nearly always falling short, and sometimes had the wrong sign.", "Doping only moves the Fermi level in the static crystal's bands, which is crude at 10²¹ per cm³. Phonon drag and polarons are left out, and whether the crystal can be so doped or so heated isn't calculated.", "The remaining notes are on the crystal's structure and ground state.", "The gap in r²SCAN is typically 20 to 30% too narrow, by our tests."], "caution": "Some of these results are doubtful; see the notes after them.", "values": {"net_doping_per_cm3": [1e+18, 1e+19, 1e+20, 1e+21], "seebeck_coefficient_microvolt_per_K": {"300 K": [686, 488, 296, 140], "600 K": [809, 611, 414, 228], "900 K": [872, 674, 476, 283]}, "seebeck_coefficient_with_scattering_by_density_of_states_microvolt_per_K": {"300 K": [602, 404, 212, 51], "600 K": [713, 515, 318, 134], "900 K": [787, 588, 391, 201]}, "seebeck_coefficient_by_axis_microvolt_per_K": {"a": {"300 K": [687, 489, 297, 142], "600 K": [810, 612, 415, 229], "900 K": [873, 675, 477, 283]}, "c": {"300 K": [685, 488, 295, 137], "600 K": [808, 609, 412, 226], "900 K": [871, 673, 475, 282]}}, "conductivity_over_relaxation_time_1e18_per_ohm_m_s": {"300 K": [0.017, 0.17, 1.7, 15], "600 K": [0.012, 0.12, 1.2, 11], "900 K": [0.0089, 0.089, 0.88, 8.4]}, "conductivity_over_relaxation_time_by_axis_1e18_per_ohm_m_s": {"a": {"300 K": [0.016, 0.16, 1.6, 14], "600 K": [0.011, 0.11, 1.1, 10], "900 K": [0.0084, 0.084, 0.83, 7.9]}, "c": {"300 K": [0.02, 0.2, 1.9, 17], "600 K": [0.013, 0.13, 1.3, 12], "900 K": [0.0099, 0.099, 0.98, 9.3]}}, "fermi_level_below_the_valence_band_top_eV": {"300 K": [-0.14, -0.08, -0.01, 0.07], "600 K": [-0.35, -0.23, -0.11, 0.02], "900 K": [-0.6, -0.42, -0.24, -0.06]}, "conductivity_mass_in_electron_masses": {"300 K": [1.6, 1.6, 1.7, 1.9], "600 K": [2.4, 2.4, 2.4, 2.6], "900 K": [3.2, 3.2, 3.2, 3.4]}, "seebeck_mass_in_electron_masses": {"300 K": [4.5, 4.5, 4.6, 5.6], "600 K": [5.8, 5.8, 5.8, 6.1], "900 K": [6.3, 6.3, 6.3, 6.4]}, "highest_power_factor_over_relaxation_time_1e10_W_per_m_K2_s": {"300 K": 29, "600 K": 56, "900 K": 67}, "doping_at_that_power_factor_per_cm3": {"300 K": 1e+21, "600 K": 1e+21, "900 K": 1e+21}, "seebeck_coefficient_at_that_power_factor_microvolt_per_K": {"300 K": 140, "600 K": 228, "900 K": 283}, "gap_of_these_bands_eV": 4.74}, "structure": {"cell": {"a": 4.592, "c": 8.012}, "sites": [["Mg", "4a", 0, 0, 0], ["Si", "4b", 0, 0, 0.5], ["N", "8d", 0.3126, 0.25, 0.125]], "relaxed_in": "r²SCAN", "starting_structure": "a calculated one from the Materials Project"}, "ground_state": {"method": "r²SCAN", "program": "dft", "energy_above_hull_meV_per_atom": 33, "magnetic_order": "none"}, "notes_on_the_results": {"notes": ["The bands are r²SCAN's, corrected by a fit to HSE06's own levels at 60 k-points. Near the edges the fit misses a point that is left out of it by about 1 meV, on average.", "The bands have a gap of 4.74 eV, against a gap of 4.05 eV in r²SCAN with spin–orbit coupling.", "Within 0.3 eV of their top, the valence bands have maxima at a point near k = (0.3, 0, 0.99) (4 valleys), at the zone-boundary point k = (0.5, 0, 0.5) (4 valleys, 0.10 eV lower), at the zone-boundary point k = (0, 0, 1) (one valley, 0.17 eV lower), at Γ (one valley, 0.22 eV lower) and further off at other points. Here k is in the reciprocal axes of the conventional cell. Valleys with a barrier of under 15 meV between them count as one.", "The highest power factor is sought among the dopings of 10¹⁷ to 10²¹ per cm³ that give the coefficient the carriers' own sign, and leave the Fermi level within 0.5 eV of the gap. At 300, 600 and 900 K it is still rising at one of those limits.", "The remaining notes are on the crystal's structure and ground state.", "The crystal lies 33 meV per atom above another structure of this formula, one from the Materials Project in space group Pna2_1."]}, "run_times": {"this_property": ["r²SCAN+SOC single point with band energies, 2 runs (8 atoms, 5×5×5 k-mesh): 8 s (bands at 50 k-points) and 13 s (bands at 139 k-points) on 16 vCPUs (AMD EPYC).", "r²SCAN+SOC single point with band energies, 3 runs (8 atoms, 5×5×5 k-mesh): from 10 s (bands at 12 k-points) to 13 s (bands at 25 k-points) on 4 vCPUs (AMD EPYC), summing to 33 s.", "Gaussian-process model of a hybrid's correction to the bands, 3 runs: 2 to 3 s each on 4 vCPUs (AMD EPYC), summing to 7 s.", "HSE06+SOC single point with band energies, 2 runs (8 atoms, 75 k-points, light settings): 42 s (bands at 20 k-points) and 46 s (bands at 28 k-points) on 16 vCPUs (AMD EPYC).", "BoltzTraP2, band interpolation and Boltzmann transport (8 atoms, 14 bands, 180 irreducible k-points): 12 s on 4 vCPUs (AMD EPYC).", "BoltzTraP2, band interpolation and search for valleys (8 atoms, 14 bands, 180 irreducible k-points): 5 s on 4 vCPUs (AMD EPYC).", "Together these used 33 vCPU-minutes."]}}